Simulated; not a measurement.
{"formula": "YPtSn", "space_group": "P-62m", "property": "Bader charges", "method": {"name": "r²SCAN, with Bader's analysis of the density", "program": "our DFT code", "known_error": "In our tests on over 100 crystals, our DFT code's and VASP's mean charges of an element differed by 0.01 e in the median, and by about 0.3 e at most, in perchlorates, where our DFT code's match a calculation with all the electrons."}, "notes": ["Sites are numbered by element in the order of the structure's list, and are given only where an element's atoms differ by 0.05 e or more.", "A Bader charge is not an oxidation state: in a salt it's usually smaller, and in an alloy it also counts how the atoms share the space.", "Our own script averages the atoms' charges, and gives any maximum of the density on a bond between two like atoms of a non-metal or metalloid to those atoms.", "Electrons between the atoms, as in an electride, count as an atom's unless the density has a maximum there.", "The values leave out spin–orbit coupling."], "structure": {"cell": {"a": 7.482, "c": 4.018}, "sites": [["Y", "3f", 0.4054, 0, 0], ["Pt", "1a", 0, 0, 0], ["Pt", "2d", "1/3", "2/3", 0.5], ["Sn", "3g", 0.7414, 0, 0.5]], "relaxed_in": "r²SCAN", "starting_structure": "a calculated one from the Open Quantum Materials Database"}, "values": {"mean_charges_e": {"Y": 1.75, "Pt": -1.79, "Sn": 0.04}, "charges_of_unlike_sites_e": {"Pt1": -1.6, "Pt2": -1.88}, "mean_basin_volumes_Å3": {"Y": 15.1, "Pt": 27.3, "Sn": 22.6}}, "ground_state": {"method": "r²SCAN", "program": "our DFT code", "energy_above_hull_meV_per_atom": 0, "magnetic_order": "none"}, "run_times": {"this_property": ["Our DFT code, r²SCAN single point with Bader charges (9 atoms, 588 k-points): 21 s on 4 vCPUs (AMD EPYC)."]}}